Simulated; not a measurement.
{"formula": "Cs5H3Br2", "space_group": "C2/m", "property": "relaxed structure and formation energy", "method": {"name": "r²SCAN+rVV10", "program": "dft"}, "notes": ["A learned potential took the relaxation's first steps, and DFT finished it. No distortion of lower symmetry was looked for, except any that an order of spins or orbitals brings, so the crystal may be unstable against one.", "The hull is built from a list of measured and predicted phases of these elements, in the same method. Most of those were relaxed by a learned potential and then loosely by DFT, which in a few left the potential's cell as it was.", "The formation energy leaves out zero-point energy, which matters with so much hydrogen.", "A label such as Cs1 counts that element's sites, in the structure's order.", "The formation energy is relative to bcc Cs, H₂ molecules and solid Br₂.", "Our list of phases has no other structure of this formula, so none was compared.", "The gap in r²SCAN+rVV10 is typically 20 to 30% too narrow, by our tests."], "structure": {"cell": {"a": 16.575, "b": 4.714, "c": 11.822, "beta": 125.26}, "sites": [["Cs", "2a", 0, 0, 0], ["Cs", "4i", 0.0827, 0, 0.4112], ["Cs", "4i", 0.304, 0, 0.1854], ["H", "2d", 0, 0.5, 0.5], ["H", "4i", 0.1153, 0, 0.8753], ["Br", "4i", 0.3289, 0, 0.7321]], "relaxed_in": "r²SCAN+rVV10", "before_relaxation": {"source": "a calculated one from the Alexandria database", "space_group": "C2/m", "cell": {"a": 16.772, "b": 4.833, "c": 12.058, "beta": 125.06}, "sites": [["Cs", "2a", 0, 0, 0], ["Cs", "4i", 0.0844, 0, 0.4109], ["Cs", "4i", 0.3076, 0, 0.1845], ["H", "2d", 0, 0.5, 0.5], ["H", "4i", 0.1141, 0, 0.8736], ["Br", "4i", 0.3285, 0, 0.7346]]}}, "values": {"formation_energy_eV_per_atom": -0.97, "energy_above_hull_meV_per_atom": 34, "cohesive_energy_eV_per_atom": 2.36, "band_gap_eV": 3.12, "gap_is_direct": true, "least_direct_gap_eV": 3.12, "density_g_per_cm3": 3.64, "volume_Å3_per_atom": 37.71, "magnetic_order": "none", "dimensions_of_bonding": 3, "is_polar": false, "nearest_neighbours_Å": {"Cs–H": 2.99, "Cs–Br": 3.63}, "neighbours": {"Cs1": "2 H at 3.01 Å (180° apart) and 4 Br at 3.64 Å [CsH₂Br₄ octahedron, angles 81 to 99°]", "Cs2": "3 H (1 at 3.07 and 2 at 3.19 Å) and 3 Br (1 at 3.63 and 2 at 3.67 Å) [CsH₃Br₃ octahedron, angles 80 to 95°]", "Cs3": "4 H (2 at 2.99, 1 at 3.16 and 1 at 3.23 Å) and 2 Br at 3.72 Å (Br–Cs–Br 79°) [CsH₄Br₂ octahedron, angles 79 to 104°]", "H1": "6 Cs (4 at 3.19 and 2 at 3.23 Å)", "H2": "5 Cs at 2.99 to 3.16 Å", "Br": "7 Cs at 3.63 to 3.72 Å"}, "lowest_mixture_of_other_formulas": [{"formula": "CsH", "space_group": "Pm-3m", "share_of_atoms": 0.6, "formation_energy_eV_per_atom": -0.3, "structure_is_from": "the Materials Project"}, {"formula": "CsBr", "space_group": "Pm-3m", "share_of_atoms": 0.4, "formation_energy_eV_per_atom": -2.06, "structure_is_from": "the Materials Project"}], "energy_above_that_mixture_meV_per_atom": 34}, "notes_on_the_results": {"notes": ["The CsH in the mixture lies 7 meV per atom below a measured form, which is in space group Fm-3m (COD 9008622).", "The relaxed crystal is itself among the listed phases, one from Alexandria.", "No moments survive from a start with parallel spins.", "The band gap is direct, at the zone-boundary point k = (0.5, 0.5, 0). Here k is in the reciprocal axes of the conventional cell."], "on_the_method": {"known_error": "On compounds with a large volume per atom in our tests, it missed measured formation enthalpies by 0.06 eV per atom and volumes by 1.7% on average. Its competing phases and elements may have used any of our builds. Put on one zero, their energies agreed within 0.13 meV per atom in nine of ten, but about one magnetic run in fifty ended in another state."}}, "run_times": {"relaxation_and_ground_state": ["The learned potential PET-MAD, first guess at the structure, which DFT may not use (10 atoms): 9 s on 4 vCPUs (AMD EPYC).", "r²SCAN+rVV10 single point (10 atoms, 30 k-points, spin-polarised): 15 s on 4 vCPUs (Intel Xeon).", "r²SCAN+rVV10 relaxation, 2 runs (10 atoms): 10 s (108 k-points, 2 steps) and 16 s (30 k-points, 5 steps) on 16 vCPUs (Intel Xeon).", "r²SCAN+rVV10 single point with band energies, 2 runs (10 atoms, 30 k-points): 7 s (bands at 47 k-points) and 9 s (bands at 64 k-points) on 16 vCPUs (Intel Xeon).", "r²SCAN+rVV10 single point with band energies (10 atoms, 30 k-points, bands at 15 k-points): 10 s on 4 vCPUs (Intel Xeon).", "Together these used 13 vCPU-minutes."]}}